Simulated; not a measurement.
{"formula": "K3Nb(O2)4", "space_group": "I-42m", "property": "Seebeck coefficient against doping and temperature", "of": {"carriers": "electrons"}, "method": {"name": "Boltzmann equation at a constant relaxation time, on r²SCAN's bands with spin–orbit coupling", "program": "The DFT code and BoltzTraP2 26.3.1", "known_error": "In our only tests with gaps over 1 eV in r²SCAN, on three oxides and TiCoSb, whose gaps reach 2.2 eV, it fell short of all 14 measured coefficients, typically by a third."}, "notes": ["BoltzTraP2 interpolated the bands from 37 k-points that symmetry leaves distinct, and misses further points near the edges by about 1 meV.", "Each mass is that of one parabolic band with as many electrons and the same conductivity or Seebeck coefficient.", "The values without an axis are for grains of all orientations side by side.", "While one sign of carrier conducts, the coefficient depends on how the relaxation time changes with energy, and not on its length. The second set of values has scattering in proportion to the density of states, which in doped crystals missed measurements by more, nearly always falling short, and sometimes had the wrong sign.", "The highest power factor is sought among the dopings of 10¹⁷ to 10²¹ per cm³ that give the coefficient the carriers' own sign, and leave the Fermi level within 0.5 eV of the gap.", "Doping only moves the Fermi level in the static crystal's bands, which is crude at 10²¹ per cm³. Phonon drag and polarons are left out, and whether the crystal can be so doped or so heated isn't calculated.", "The remaining notes are on the crystal's structure and ground state.", "In a wide-gap oxide of Ti, V, Nb, Ta, Mo or W, the gap in r²SCAN is typically 0 to 15% below the measured edge of absorption, by our tests."], "values": {"net_doping_per_cm3": [1e+18, 1e+19, 1e+20, 1e+21], "seebeck_coefficient_microvolt_per_K": {"300 K": [-626, -429, -237, -81], "600 K": [-713, -515, -318, -129], "900 K": [-748, -550, -352, -153]}, "seebeck_coefficient_with_scattering_by_density_of_states_microvolt_per_K": {"300 K": [-561, -363, -174, -19], "600 K": [-652, -454, -257, -69], "900 K": [-700, -502, -304, -106]}, "seebeck_coefficient_by_axis_microvolt_per_K": {"a": {"300 K": [-628, -430, -239, -84], "600 K": [-716, -518, -321, -132], "900 K": [-752, -553, -355, -156]}, "c": {"300 K": [-620, -422, -229, -68], "600 K": [-699, -501, -303, -111], "900 K": [-734, -536, -338, -137]}}, "conductivity_over_relaxation_time_1e18_per_ohm_m_s": {"300 K": [0.0085, 0.085, 0.82, 6.0], "600 K": [0.0052, 0.052, 0.51, 3.9], "900 K": [0.0033, 0.033, 0.32, 2.6]}, "conductivity_over_relaxation_time_by_axis_1e18_per_ohm_m_s": {"a": {"300 K": [0.01, 0.1, 0.99, 7.3], "600 K": [0.0064, 0.064, 0.62, 4.9], "900 K": [0.0041, 0.041, 0.4, 3.3]}, "c": {"300 K": [0.0051, 0.051, 0.49, 3.3], "600 K": [0.0029, 0.029, 0.28, 2.0], "900 K": [0.0017, 0.017, 0.16, 1.3]}}, "fermi_level_above_the_conduction_band_bottom_eV": {"300 K": [-0.13, -0.07, 0.0, 0.1], "600 K": [-0.32, -0.2, -0.08, 0.06], "900 K": [-0.55, -0.37, -0.19, 0.01]}, "conductivity_mass_in_electron_masses": {"300 K": [3.3, 3.3, 3.4, 4.7], "600 K": [5.4, 5.4, 5.6, 7.2], "900 K": [8.6, 8.6, 8.8, 11]}, "seebeck_mass_in_electron_masses": {"300 K": [2.8, 2.8, 2.8, 2.8], "600 K": [2.7, 2.7, 2.7, 2.5], "900 K": [2.4, 2.4, 2.4, 2.1]}, "highest_power_factor_over_relaxation_time_1e10_W_per_m_K2_s": {"300 K": 5.4, "600 K": 7.6, "900 K": 6.8}, "doping_at_that_power_factor_per_cm3": {"300 K": 3e+20, "600 K": 5e+20, "900 K": 6e+20}, "seebeck_coefficient_at_that_power_factor_microvolt_per_K": {"300 K": -156, "600 K": -187, "900 K": -197}, "gap_of_these_bands_eV": 3.3}, "structure": {"cell": {"a": 6.814, "c": 7.749}, "sites": [["K", "2a", 0, 0, 0], ["K", "4d", 0, 0.5, 0.25], ["Nb", "2b", 0, 0, 0.5], ["O", "8i", 0.1402, 0.1402, 0.309], ["O", "8i", 0.2127, 0.2127, 0.478]], "relaxed_in": "r²SCAN", "starting_structure": "a calculated one from the Materials Project"}, "ground_state": {"method": "r²SCAN", "program": "dft", "energy_above_hull_meV_per_atom": 95, "magnetic_order": "none"}, "notes_on_the_results": {"notes": ["The bands have a gap of 3.30 eV, against a gap of 3.30 eV without spin–orbit coupling.", "Within 0.3 eV of their bottom, the conduction bands have minima at the zone-boundary point k = (0, 0, 1) (one valley). Here k is in the reciprocal axes of the conventional cell. Valleys with a barrier of under 15 meV between them count as one."]}, "run_times": {"this_property": ["r²SCAN+SOC single point with band energies, 2 runs (12 atoms, 75 k-points): 7 s (bands at 30 k-points) and 10 s (bands at 47 k-points) on 16 vCPUs (AMD EPYC).", "BoltzTraP2, band interpolation and Boltzmann transport (12 atoms, 14 bands, 37 irreducible k-points): 7 s on 4 vCPUs (Intel Xeon).", "BoltzTraP2, band interpolation and search for valleys (12 atoms, 14 bands, 37 irreducible k-points): 3 s on 4 vCPUs (Intel Xeon).", "Together these used 5.2 vCPU-minutes."]}}